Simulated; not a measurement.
{"formula": "YbPdIn", "space_group": "P-62m", "property": "relaxed structure and formation energy", "method": {"name": "r²SCAN", "program": "our DFT code", "known_error": "On alloys and other crystals with few anions or none in our tests, it missed measured formation enthalpies by 0.05 eV per atom and volumes by 1.5% on average."}, "notes": ["A learned potential took the relaxation's first steps, and DFT finished it. No distortion of lower symmetry was looked for, except any that an order of spins or orbitals brings, so the crystal may be unstable against one.", "The values with spin–orbit coupling rest on a further run, with no atom moved. All the others leave it out. In our tests on six compounds, our DFT code and VASP differed by 0.01 eV per atom on average in the coupling's effect on the formation energy.", "The hull is built from a list of measured and predicted phases of these elements, in the same method. Most of those were relaxed by a learned potential and then loosely by DFT, which in a few left the potential's cell as it was.", "In our tests the cohesive energies of 22 transition metals missed by 0.4 eV per atom on average, and a compound carries its elements' errors in proportion.", "The states at the Fermi level are averaged over about 0.1 eV.", "A label such as Pd1 counts that element's sites, in the structure's order.", "The formation energy is relative to fcc Yb, fcc Pd (ferromagnetic in r²SCAN, unlike the real metal; the moments lower that metal by about 10 meV per Pd atom) and tetragonal In.", "r²SCAN binds trivalent Yb too weakly, by about 0.6 eV for each Yb atom beyond its usual error, and divalent YbCl₂ by 0.4, in our tests against measurement. It also puts Yb's filled 4f levels too high, which narrows the gap of a compound of divalent Yb or closes it."], "caution": "Some of these results are doubtful; see the notes after them.", "values": {"formation_energy_eV_per_atom": -0.826, "energy_above_hull_meV_per_atom": 0, "cohesive_energy_eV_per_atom": 3.67, "band_gap_eV": 0.0, "states_at_fermi_level_per_eV_per_atom": 0.94, "unenhanced_sommerfeld_coefficient_mJ_per_K2_per_mol_of_atoms": 2.21, "density_g_per_cm3": 10.01, "volume_Å3_per_atom": 21.81, "magnetic_order": "none", "formation_energy_with_spin_orbit_eV_per_atom": -0.841, "band_gap_with_spin_orbit_eV": 0.0, "states_at_fermi_level_with_spin_orbit_per_eV_per_atom": 1.79, "dimensions_of_bonding": 3, "is_polar": false, "nearest_neighbours_Å": {"Pd–In": 2.78, "Yb–Pd": 3.03}, "neighbours": {"Yb": "5 Pd (4 at 3.03 and 1 at 3.09 Å) and 6 In (2 at 3.22 and 4 at 3.34 Å)", "Pd1": "6 In at 2.78 Å and 3 Yb at 3.09 Å", "Pd2": "3 In at 2.86 Å and 6 Yb at 3.03 Å", "In": "4 Pd (2 at 2.78 and 2 at 2.86 Å), 6 Yb (2 at 3.22 and 4 at 3.34 Å) and 2 In at 3.39 Å"}, "shortest_distances_of_other_pairs_Å": {"Yb–Yb": 3.94, "Pd–Pd": 3.94}, "lowest_mixture_of_other_formulas": [{"formula": "Yb2Pd2In", "space_group": "C2/c", "share_of_atoms": 0.556, "formation_energy_eV_per_atom": -0.835, "structure_is_by_analogy": true}, {"formula": "YbPdIn2", "space_group": "Cmcm", "share_of_atoms": 0.444, "formation_energy_eV_per_atom": -0.726, "structure_is_from": "the Materials Project"}], "energy_above_that_mixture_meV_per_atom": -39}, "structure": {"cell": {"a": 7.586, "c": 3.938}, "sites": [["Yb", "3f", 0.4067, 0, 0], ["Pd", "1a", 0, 0, 0], ["Pd", "2d", "1/3", "2/3", 0.5], ["In", "3g", 0.7417, 0, 0.5]], "relaxed_in": "r²SCAN", "before_relaxation": {"source": "a calculated one from the Materials Project", "space_group": "P-62m", "cell": {"a": 7.624, "c": 4.02}, "sites": [["Yb", "3f", 0.4078, 0, 0], ["Pd", "1a", 0, 0, 0], ["Pd", "2d", "1/3", "2/3", 0.5], ["In", "3g", 0.7417, 0, 0.5]]}}, "notes_on_the_results": {"notes": ["Another structure of this formula, one built by analogy with a form of CaPdIn, in space group Pnma, lies 4 meV per atom below the crystal, which counts as a tie, and has nearly the same volume.", "The relaxed crystal is itself among the listed phases, one from the Materials Project, and the Materials Project or the COD lists a sample in its space group.", "No lower state came from starting with parallel or opposed spins.", "Spin–orbit coupling's change in the states at the Fermi level is so large that it may come from a sharp peak in the density of states, and is then unreliable."]}, "run_times": {"relaxation_and_ground_state": ["Our DFT code, r²SCAN single point, 10 runs (9 atoms): from 17 s (225 k-points, light settings) to 5.3 min (225 k-points, spin-polarised, light settings) on 4 vCPUs (AMD EPYC), summing to 13 min.", "Our DFT code, r²SCAN single point, 4 runs (18 atoms, spin-polarised, light settings): from 74 s to 2.8 min (both of those: 5×5×5 k-mesh) on 16 vCPUs (AMD EPYC), summing to 8.9 min.", "Our DFT code, r²SCAN relaxation, 2 runs (9 atoms): 97 s (250 k-points, 4 steps) and 3.1 min (225 k-points, 9 steps) on 4 vCPUs (AMD EPYC).", "Our DFT code, r²SCAN relaxation (9 atoms, 637 k-points, 5 steps): 71 s on 16 vCPUs (AMD EPYC).", "Our DFT code, r²SCAN single point with band energies (9 atoms, 270 k-points, bands at 128 k-points): 30 s on 16 vCPUs (AMD EPYC).", "Our DFT code, r²SCAN single point with density of states (9 atoms, 128 k-points, 1,024-point k-mesh for the density of states): 43 s on 4 vCPUs (AMD EPYC).", "Our DFT code, r²SCAN+SOC single point with density of states (9 atoms, 128 k-points, 1,024-point k-mesh for the density of states): 2.1 min on 16 vCPUs (AMD EPYC).", "Together these used 4.6 vCPU-hours."]}}